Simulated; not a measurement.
{"formula": "Ta2NbRh", "space_group": "Fm-3m", "property": "Bader charges", "method": {"name": "r²SCAN, with Bader's analysis of the density", "program": "our DFT code", "known_error": "In our tests on over 100 crystals, our DFT code's and VASP's mean charges of an element differed by 0.01 e in the median, and by about 0.3 e at most, in perchlorates, where our DFT code's match a calculation with all the electrons."}, "notes": ["A Bader charge is not an oxidation state: in a salt it's usually smaller, and in an alloy it also counts how the atoms share the space.", "Our own script averages the atoms' charges, and gives any maximum of the density on a bond between two like atoms of a non-metal or metalloid to those atoms.", "Electrons between the atoms, as in an electride, count as an atom's unless the density has a maximum there.", "The values leave out spin–orbit coupling."], "structure": {"cell": {"a": 6.432}, "sites": [["Ta", "8c", 0.25, 0.25, 0.25], ["Nb", "4a", 0, 0, 0], ["Rh", "4b", 0.5, 0.5, 0.5]], "relaxed_in": "r²SCAN", "starting_structure": "a calculated one from the Open Quantum Materials Database"}, "values": {"mean_charges_e": {"Ta": 0.75, "Nb": -0.02, "Rh": -1.47}, "mean_basin_volumes_Å3": {"Ta": 15.4, "Nb": 16.4, "Rh": 19.3}}, "ground_state": {"method": "r²SCAN", "program": "our DFT code", "energy_above_hull_meV_per_atom": 56, "magnetic_order": "none"}, "notes_on_the_results": {"notes": ["The remaining notes are on the crystal's structure and ground state.", "Another structure of this formula, one from OQMD in space group Ama2, lies 56 meV per atom below the crystal."]}, "run_times": {"this_property": ["Our DFT code, r²SCAN single point with Bader charges (4 atoms, 15×15×15 k-mesh): 24 s on 4 vCPUs (Intel Xeon)."]}}